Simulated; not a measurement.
{"formula": "UGe3", "space_group": "Pm-3m", "property": "magnetic ordering temperature, exchange couplings and magnons", "method": {"name": "r²SCAN linear response, with a classical Monte Carlo", "program": "The DFT code and UppASD 6.0.2"}, "notes": ["The spins are turned slightly, with all the electrons free to relax, and the energy is mapped on E = −Σ J e·e over pairs of unit vectors, so a positive J favours parallel spins.", "The response is on a k-mesh of 576 points, with 92 empty bands and a smearing of 0.1 eV.", "The Curie–Weiss temperature is much rougher than an ordering temperature, and can have the wrong sign where couplings compete.", "The remaining notes are on the crystal's structure and ground state.", "A partly filled 5f shell has several states in r²SCAN, and a calculation can end in one that is up to 0.1 eV per atom above the lowest, with another gap and another ranking of the magnetic orders. In our tests, r²SCAN's volumes for metals with moments on uranium ran from 4% too small to 7% too large.", "DFT can miss strong correlation in the 5f bands of uranium, so the real states at the Fermi level may be quite different.", "r²SCAN can give a metal moments that are too large, or that the real one lacks, and can choose the wrong order."], "caution": "Some of these results are doubtful; see the notes after them.", "values": {"neel_temperature_K": null}, "structure": {"cell": {"a": 4.234}, "sites": [["U", "1a", 0, 0, 0], ["Ge", "3c", 0, 0.5, 0.5]], "relaxed_in": "r²SCAN", "starting_structure": "a measured one from the Crystallography Open Database"}, "measured": ["Measurements find no magnetic order (quoted by Alex et al., arXiv:2601.03902, 2026)."], "ground_state": {"method": "r²SCAN", "program": "dft", "energy_above_hull_meV_per_atom": 0, "magnetic_order": "antiferromagnetic"}, "notes_on_the_results": {"notes": ["Because of the f moments of U, none of the figures below is given as a value.", "In this calculation it is a metal. Its spins are U 1.69 μB, with what they induce around them. Spin–orbit coupling is left out, and the functional describes the f moments of U badly, so what follows may be far from the truth.", "The chief couplings in meV, each with the first atom's number of such neighbours and how their spins lie: U–U +22.3 (6 at 4.23 Å, 33% opposed), −15.8 (12 at 5.99 Å, 67% opposed), −2.1 (8 at 7.33 Å, opposed), −4.1 (8 at 9.47 Å, parallel), −0.5 (16 at 9.47 Å, half opposed), −1.1 (24 at 10.37 Å, 67% opposed).", "All of one atom's couplings add up to: U +85.5 meV. In such a sum each counts as positive where it favours this order. The model fades them out between 7 and 14 Å, and each sum is of the faded ones, though the chief couplings are given whole. Pairs that the crystal's symmetry relates have different couplings in this order, which no Heisenberg model on a rigid lattice would give. One cause may be that the order strains the cell, so that the pairs' lengths differ from those listed by up to 0.02 Å. The couplings are therefore averaged, and then add up to: U +123 meV. In the model, parallel spins lie 119 meV per spin above this order, with the structure held.", "This order isn't quite stable in the model, but cooling it in UppASD finds nothing that is lower by a thousandth of its energy. That is for the averaged couplings. With those that were calculated, a small turn lowers this order's energy markedly, so a canted state or another order may lie lower.", "In a classical Monte Carlo (UppASD) it orders at 302 K, against 476 K in mean field. Couplings that oppose this order cancel 52% of those that favour it. The Monte Carlo's figure is sensitive to errors in that share. The Curie–Weiss temperature is −442 K.", "Magnons, by UppASD's linear spin-wave theory without anisotropy: their band is 321 meV wide, and long waves travel at 73 km/s. The higher magnons would be broadened by the electrons' spin flips.", "Since the couplings that were calculated leave this order far from stable, neither its ordering temperatures nor its magnons count as values.", "The remaining notes are on the crystal's structure and ground state.", "The ground state's moments on uranium are the spins alone, without the orbital moments that spin–orbit coupling brings. The real moments on uranium, and their order, may be quite different, and in many such metals they vanish.", "In its magnetic order, a distortion strains the crystal by up to 0.3%, which is averaged out in the structure that is given."]}, "run_times": {"this_property": ["r²SCAN single point (8 atoms, 100 k-points, spin-polarised, light settings): 8 s on 4 vCPUs (AMD EPYC).", "r²SCAN single point with exchange couplings (8 atoms, 576 k-points, spin-polarised): 5.7 min on 16 vCPUs (AMD EPYC).", "UppASD, classical Heisenberg Monte Carlo temperature scan with the model's ground state and spin waves (2 spins and 146 couplings per cell, supercells of some thousands of spins): 27 s on 16 vCPUs (AMD EPYC).", "Together these used 99 vCPU-minutes."]}}